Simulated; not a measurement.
{"formula": "LaAgO3", "space_group": "R-3c", "property": "electric field gradients and quadrupole couplings", "method": {"name": "r²SCAN", "program": "dft", "known_error": "In our tests on 74 crystals, none a known magnet or with a U, 83 quadrupole couplings lay typically 10% from the measured ones, but small ones can be far off, and in four salts with nearly degenerate d orbitals Fe's Mössbauer splittings were mostly 1.6 to 3 times too large."}, "notes": ["The gradients are for atoms at rest. Vzz is the tensor's principal value of largest size. A coupling is the size of eQVzz/h, for the isotope's tabulated quadrupole moment Q (Stone, IAEA, INDC(NDS)-0833, 2021).", "The gradients are those of the magnetic state, whose order, uneven filling of the orbitals or slight distortion can give a site a gradient or an asymmetry that the structure's symmetry forbids. Where it makes a site's atoms differ, the largest is given. An NQR line leaves out the hyperfine field of that order, which would split it.", "The remaining notes are on the crystal's structure and ground state.", "Without a U, r²SCAN can turn an insulating oxide or halide with moments into a metal.", "r²SCAN can give a metal moments that are too large, or that the real one lacks, and can choose the wrong order."], "caution": "Some of these results are doubtful; see the notes after them.", "structure": {"cell": {"a": 5.878, "c": 13.51}, "sites": [["Ag", "6b", 0, 0, 0], ["La", "6a", 0, 0, 0.25], ["O", "18e", 0.4049, 0, 0.25]], "relaxed_in": "r²SCAN", "starting_structure": "a calculated one from the Materials Project"}, "values": {"sites": {"Ag": {"Vzz_1e21_V_per_m2": 1.33, "asymmetry": 0.0}, "La": {"Vzz_1e21_V_per_m2": 15.4, "asymmetry": 0.0, "Vzz_axis": "along c", "isotope": "139La", "quadrupole_coupling_size_MHz": 76.7, "highest_NQR_line_MHz": 16.4}, "O": {"Vzz_1e21_V_per_m2": 13.5, "asymmetry": 0.04, "isotope": "17O", "quadrupole_coupling_size_MHz": 8.37, "highest_NQR_line_MHz": 2.51}}}, "ground_state": {"method": "r²SCAN", "program": "dft", "energy_above_hull_meV_per_atom": 121, "magnetic_order": "antiferromagnetic", "kind_of_order_is_decided_in_this_method": false}, "notes_on_the_results": {"notes": ["At Ag and O, a coarser mesh of k-points may change the gradient by up to a quarter, or by 0.04 × 10²¹ V/m² where it is small.", "The remaining notes are on the crystal's structure and ground state.", "The crystal's relaxation began in space group R3c with 10 atoms in the primitive cell, and ended within 0.03 Å of the higher symmetry of space group R-3c.", "The crystal lies 121 meV per atom above another structure of this formula, one built by analogy with a form of LaAuO₃, in space group Pbcm.", "The magnetic order is undecided, since the lowest states are too close to rank with confidence."]}, "run_times": {"this_property": ["r²SCAN single point with electric field gradients, 2 runs (10 atoms, spin-polarised): 78 s (11×11×11 k-mesh) and 2.9 min (15×15×15 k-mesh) on 16 vCPUs (AMD EPYC)."]}}